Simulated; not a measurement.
{"formula": "MgCoF4", "space_group": "I-42m", "property": "refractive index and optical absorption", "method": {"name": "r²SCAN+U by independent particles, moved to HSE06's gap, without excitons, local fields, phonons or spin–orbit coupling", "program": "dft", "known_error": "We have no test on magnets, and in our tests on 54 other crystals with direct gaps over 1.2 eV, it missed the refractive index measured below the gap by 3% on average."}, "notes": ["In a magnet one shift for all transitions is crude, and those within an ion's own shell, which colour many such crystals, are missing.", "The onsets share the error of HSE06's gap. In our tests on 44 magnetic insulators of 3d metals, HSE06 missed the measured gap, mostly an edge of absorption, by 0.7 eV on average, and was usually too wide.", "Coordinates of k are in the reciprocal axes of the conventional cell.", "The remaining notes are on the crystal's structure and ground state.", "In our tests on five chlorides and bromides, the gap in r²SCAN with a U was up to 1.5 eV too narrow. We have tested no fluoride, whose gap may be several eV too narrow.", "r²SCAN+U can choose the wrong magnetic order, or give one to a crystal that really has none."], "caution": "Some of these results are doubtful; see the notes after them.", "values": {"refractive_index_at_long_wavelengths": 1.49, "electronic_permittivity": 2.22, "refractive_index_at_589_nm": 1.5, "birefringence_at_long_wavelengths": 0.005, "birefringence_at_589_nm": 0.006, "abbe_number": 81, "onset_of_direct_absorption_at_1_per_μm_eV": 5.55, "onset_above_band_gap_eV": 0.05, "onset_of_direct_absorption_at_10_per_μm_eV": 6.56, "direct_absorption_at_589_nm_per_μm": 0, "efficiency_of_an_ideal_solar_cell_0.5_μm_thick_by_direct_absorption_percent": 0.0}, "structure": {"cell": {"a": 4.953, "c": 10.457}, "sites": [["Mg", "4c", 0, 0.5, 0], ["Co", "4e", 0, 0, 0.2251], ["F", "8i", 0.2243, 0.2243, 0.0856], ["F", "8i", 0.2275, 0.2275, 0.343]], "relaxed_in": "r²SCAN+U (U = 2.3 eV on Co)", "starting_structure": "a calculated one from the Alexandria database"}, "ground_state": {"method": "r²SCAN+U", "program": "dft", "energy_above_hull_meV_per_atom": 81, "magnetic_order": "antiferromagnetic"}, "notes_on_the_results": {"notes": ["Every transition is moved up by 1.17 eV, which makes the least direct gap 5.53 eV, as in HSE06. The band gap in HSE06 is 5.50 eV, and without phonons nothing is absorbed between the two.", "The transition across r²SCAN+U's least direct gap, at a point near k = (0.2, 0.2, 0.35), is forbidden or nearly so: its Kane energy 2|p|²/m is under 0.01 eV. No transition at that point up to 3.0 eV higher has a mean Kane energy of 1 eV.", "Some polarisation reaches 1 per μm at 5.54 eV, but from 5.68 to 6.10 eV none does, and only at 6.20 eV do they all. By axis, it is first reached at 5.54 eV across c and 6.11 eV along c. In between, the strongest absorption falls back to 0.00 per μm, at 5.82 eV.", "Up to 13 eV, the mean ε₂, smoothed by 0.1 eV, has peaks of 0.38 at 6.6 eV and 1.5 at 9.3 eV.", "A weaker band lies below the main absorption, and the onset at 1 per μm may be either's.", "The remaining notes are on the crystal's structure and ground state.", "Another structure of this formula, one from Alexandria in space group I4_1md, lies 79 meV per atom below the crystal."]}, "run_times": {"this_property": ["HSE06 single point with band energies (12 atoms, 75 k-points, bands at 8 k-points, spin-polarised): 39 s on 16 vCPUs (AMD EPYC).", "r²SCAN+U single point with independent-particle optics (12 atoms, 288 k-points, 144-point k-mesh for the optics, 96 bands, k·p interpolation between the k-points, spin-polarised): 6.4 min on 4 vCPUs (Intel Xeon).", "r²SCAN+U single point with independent-particle optics (12 atoms, 288 k-points, 1 k-point for the optics, 30 empty bands, spin-polarised): 93 s on 4 vCPUs (AMD EPYC).", "Together these used 42 vCPU-minutes."]}}